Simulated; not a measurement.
{"material": "MoSe₂ on HfNBr", "family": "stacked monolayers of unlike semiconductors", "design": {"first": "HfNBr", "second": "MoSe2"}, "what": "The band offsets of one monolayer on another. The barrier for an electron is the second sheet's conduction edge less the first's, and for a hole the first's valence edge less the second's. Where a sheet's two faces are of different elements, the one named last faces the other sheet. A polar sheet's free structure may be given either way up. No sheet's stability was tested. Structures are Cartesian, in Å.", "method": "Each free sheet is relaxed in r²SCAN+rVV10 within its structure type, after a rough relaxation in PBEsol. Its band edges against the vacuum are HSE06's, with r²SCAN's shift by spin–orbit coupling. A slightly strained common cell, relaxed in r²SCAN+rVV10, adds the dipole that joining makes. It stands for a twisted or incommensurate stack, on which the spacing and binding depend. The sheets' mixing of states and screening of each other are left out, as are excitons, and an alloy is one ordered cell. All is in VASP, without spin polarisation.", "check_against_measurements": {"summary": "No barrier for electrons was scored against a measurement in this family. Five between dichalcogenides of Mo, W or Pt were missed by 0.07 eV on average (Baranowski 2017, Li 2021, Catanzaro 2023, Zhao 2024, Zhang 2025). The one that was found for another sheet, from MoS₂ into BN, is converted from two measurements for holes that disagree (Xing 2020, Huberich 2026), and the calculation is 1.3 eV under their mean. The barrier for holes failed its check, mostly through doubtful measurements that it missed by up to 2.8 eV, as from WSe₂ into SnS₂ (Zribi 2019). It was 0.4 to 0.5 eV too small into BN from three dichalcogenides (Ulstrup 2019, Sushko 2020, Magorrian 2022), and 0.4 too large from MoSe₂ into PbI₂ (Xiao 2020). From WS₂ into GaS it is 0.97 eV, against 0.58 for stoichiometric GaS and 0.92 for a sulphur-poor film (Lu 2021). The least change below is a guess from those misses. No binding energy was checked.", "properties": {"barrier for electrons": {"bar": "unchecked", "least_change_taken_as_resolved": "0.6 eV"}}, "failed": {"barrier for holes": "an error in a change of 1.12 eV, against a bar of 0.35 and 1.07 for predicting no change, mostly through three doubtful measurements among nine"}}, "caution": "Some of these results are doubtful; see the notes after them.", "first": {"name": "HfNBr", "formula": "HfNBr", "structure_type": "like β-ZrNCl", "edges_against_the_facing_vacuum_eV": {"r2SCAN": {"valence": -6.532, "conduction": -4.19}, "HSE06": {"valence": -6.974, "conduction": -3.95}, "HSE06_with_spin_orbit_shift": {"valence": -6.949, "conduction": -3.977}}, "edges_in_this_cell's_zone": ["0.17 Å⁻¹ from Γ", "K"], "gap_eV": 2.972, "least_direct_gap_eV": 3.448, "vacuum_rise_from_far_to_facing_side_eV": 0.0, "before_relaxing": {"symbols": ["Br", "Hf", "N", "N", "Hf", "Br"], "cell": [[3.62, 0.0, 0.0], [-1.81, 3.135012, 0.0], [0.0, 0.0, 20.620879]], "positions": [[1.81, 1.045004, 7.0], [0.0, 0.0, 9.010439], [-0.0, 2.090008, 9.460439], [0.0, 0.0, 11.160439], [-0.0, 2.090008, 11.610439], [1.81, 1.045004, 13.620879]]}, "relaxed": {"symbols": ["Br", "Hf", "N", "N", "Hf", "Br"], "cell": [[3.603052, 0.0, 0.0], [-1.801526, 3.120334, 0.0], [0.0, 0.0, 20.526347]], "positions": [[1.801526, 1.040111, 7.0], [0.0, -0.0, 8.972012], [0.0, 2.080223, 9.402258], [0.0, -0.0, 11.124088], [0.0, 2.080223, 11.554334], [1.801526, 1.040111, 13.526347]]}}, "second": {"name": "MoSe2", "formula": "MoSe2", "structure_type": "trigonal prisms, like MoS₂", "edges_against_the_facing_vacuum_eV": {"r2SCAN": {"valence": -5.551, "conduction": -3.987}, "HSE06": {"valence": -5.744, "conduction": -3.84}, "HSE06_with_spin_orbit_shift": {"valence": -5.643, "conduction": -3.849}}, "edges_in_this_cell's_zone": ["K", "K"], "gap_eV": 1.795, "least_direct_gap_eV": 1.795, "vacuum_rise_from_far_to_facing_side_eV": 0.0, "before_relaxing": {"symbols": ["Se", "Mo", "Se"], "cell": [[3.3536, 0.0, 0.0], [-1.6768, 2.904303, 0.0], [0.0, 0.0, 17.349461]], "positions": [[-0.0, 1.936202, 7.0], [0.0, 0.0, 8.674731], [-0.0, 1.936202, 10.349461]]}, "relaxed": {"symbols": ["Se", "Mo", "Se"], "cell": [[3.307754, 0.0, 0.0], [-1.653877, 2.864599, 0.0], [0.0, 0.0, 17.318361]], "positions": [[-0.0, 1.909733, 7.0], [-0.0, 0.0, 8.65918], [-0.0, 1.909733, 10.318361]]}}, "alignment": "type II, with electrons in HfNBr and holes in MoSe₂, 1.59 eV apart", "barriers_from_first_into_second_eV": {"electron": 0.205, "hole": -1.383}, "stack": {"principal_strains": [[0.0207, 0.0207], [-0.0195, -0.0195]], "spacing_A": 3.566, "rigid_binding_meV_per_A2": 15.31, "rise_of_second_sheet_by_the_dipole_eV": 0.077, "before_relaxing": {"symbols": ["Br", "Hf", "N", "N", "Hf", "Br", "Br", "Hf", "N", "N", "Hf", "Br", "Br", "Hf", "N", "N", "Hf", "Br", "Br", "Hf", "N", "N", "Hf", "Br", "Br", "Hf", "N", "N", "Hf", "Br", "Br", "Hf", "N", "N", "Hf", "Br", "Br", "Hf", "N", "N", "Hf", "Br", "Se", "Mo", "Se", "Se", "Mo", "Se", "Se", "Mo", "Se", "Se", "Mo", "Se", "Se", "Mo", "Se", "Se", "Mo", "Se", "Se", "Mo", "Se", "Se", "Mo", "Se", "Se", "Mo", "Se"], "cell": [[9.729979, 0.0, 0.0], [4.864989, 8.42641, 0.0], [0.0, 0.0, 27.156708]], "positions": [[10.424978, 7.623895, 7.0], [11.814974, 6.018864, 8.972012], [9.729978, 5.617606, 9.402258], [11.814974, 6.018864, 11.124088], [9.729978, 5.617606, 11.554334], [10.424978, 7.623895, 13.526347], [7.644984, 5.216349, 7.0], [9.03498, 3.611318, 8.972012], [6.949985, 3.210061, 9.402258], [9.03498, 3.611318, 11.124088], [6.949985, 3.210061, 11.554334], [7.644984, 5.216349, 13.526347], [4.86499, 2.808803, 7.0], [6.254986, 1.203773, 8.972012], [4.169991, 0.802515, 9.402258], [6.254986, 1.203773, 11.124088], [4.169991, 0.802515, 11.554334], [4.86499, 2.808803, 13.526347], [2.084996, 0.401258, 7.0], [8.339982, 7.222637, 8.972012], [6.254986, 6.821379, 9.402258], [8.339982, 7.222637, 11.124088], [6.254986, 6.821379, 11.554334], [2.084996, 0.401258, 13.526347], [4.169991, 6.420122, 7.0], [5.559988, 4.815091, 8.972012], [3.474992, 4.413834, 9.402258], [5.559988, 4.815091, 11.124088], [3.474992, 4.413834, 11.554334], [4.169991, 6.420122, 13.526347], [11.119976, 4.012576, 7.0], [2.779994, 2.407546, 8.972012], [10.424977, 2.006288, 9.402258], [2.779994, 2.407546, 11.124088], [10.424977, 2.006288, 11.554334], [11.119976, 4.012576, 13.526347], [8.339982, 1.60503, 7.0], [0.0, 0.0, 8.972012], [12.509972, 8.025152, 9.402258], [0.0, 0.0, 11.124088], [12.509972, 8.025152, 11.554334], [8.339982, 1.60503, 13.526347], [5.17499, 4.851339, 20.156708], [3.553326, 5.787606, 18.497528], [5.17499, 4.851339, 16.838347], [8.418316, 4.851339, 20.156708], [6.796652, 5.787606, 18.497528], [8.418316, 4.851339, 16.838347], [11.661642, 4.851339, 20.156708], [10.039979, 5.787606, 18.497528], [11.661642, 4.851339, 16.838347], [3.553327, 2.042535, 20.156708], [1.931663, 2.978803, 18.497528], [3.553327, 2.042535, 16.838347], [6.796653, 2.042535, 20.156708], [5.174989, 2.978803, 18.497528], [6.796653, 2.042535, 16.838347], [10.039979, 2.042535, 20.156708], [8.418316, 2.978803, 18.497528], [10.039979, 2.042535, 16.838347], [6.796653, 7.660142, 20.156708], [0.31, 0.17, 18.497528], [6.796653, 7.660142, 16.838347], [10.039979, 7.660142, 20.156708], [3.553326, 0.17, 18.497528], [10.039979, 7.660142, 16.838347], [13.283305, 7.660142, 20.156708], [6.796653, 0.17, 18.497528], [13.283305, 7.660142, 16.838347]]}, "relaxed": {"symbols": ["Br", "Hf", "N", "N", "Hf", "Br", "Br", "Hf", "N", "N", "Hf", "Br", "Br", "Hf", "N", "N", "Hf", "Br", "Br", "Hf", "N", "N", "Hf", "Br", "Br", "Hf", "N", "N", "Hf", "Br", "Br", "Hf", "N", "N", "Hf", "Br", "Br", "Hf", "N", "N", "Hf", "Br", "Se", "Mo", "Se", "Se", "Mo", "Se", "Se", "Mo", "Se", "Se", "Mo", "Se", "Se", "Mo", "Se", "Se", "Mo", "Se", "Se", "Mo", "Se", "Se", "Mo", "Se", "Se", "Mo", "Se"], "cell": [[9.729979, 0.0, 0.0], [4.864989, 8.42641, 0.0], [0.0, 0.0, 27.375406]], "positions": [[10.42517, 7.623682, 7.000011], [11.815111, 6.019161, 8.953558], [9.72993, 5.617748, 9.364901], [11.81533, 6.018104, 11.077453], [9.729962, 5.617549, 11.487324], [10.430347, 7.623193, 13.431445], [7.645153, 5.216746, 7.000015], [9.035294, 3.611039, 8.953869], [6.951118, 3.210849, 9.364515], [9.034901, 3.611395, 11.078163], [6.949683, 3.210669, 11.48904], [7.638213, 5.221027, 13.438465], [4.864928, 2.808763, 7.000402], [6.255361, 1.204241, 8.953677], [4.169995, 0.801299, 9.364545], [6.254814, 1.205897, 11.077538], [4.17021, 0.80269, 11.488115], [4.868051, 2.809949, 13.447001], [2.085126, 0.401845, 7.000007], [8.339499, 7.222409, 8.953594], [6.254321, 6.821278, 9.364997], [8.339362, 7.222399, 11.077726], [6.254456, 6.820732, 11.488925], [2.086321, 0.406239, 13.443083], [4.170373, 6.419846, 7.0], [5.559631, 4.815185, 8.953294], [3.473937, 4.414501, 9.364259], [5.558578, 4.813809, 11.076529], [3.474999, 4.413748, 11.488875], [4.169624, 6.416789, 13.445094], [11.11956, 4.01259, 7.000047], [2.780053, 2.40751, 8.953667], [10.425538, 2.00591, 9.36526], [2.781967, 2.407904, 11.077463], [10.425504, 2.006333, 11.489753], [11.116283, 4.006005, 13.440622], [8.339286, 1.604908, 7.000115], [0.000109, 9.2e-05, 8.95404], [12.509965, 8.025896, 9.365147], [-5.6e-05, -0.000277, 11.079173], [12.509876, 8.025477, 11.488797], [8.34095, 1.604682, 13.446513], [5.175328, 4.850559, 20.372638], [3.555634, 5.788993, 18.689636], [5.17636, 4.85059, 17.002598], [8.417942, 4.849549, 20.374359], [6.796963, 5.785251, 18.690326], [8.424193, 4.8493, 17.012108], [11.662894, 4.851443, 20.373136], [10.040465, 5.78682, 18.695754], [11.663435, 4.857004, 17.010875], [3.552766, 2.043376, 20.372826], [1.932202, 2.979617, 18.688939], [3.55028, 2.041043, 17.004181], [6.795852, 2.043368, 20.372547], [5.1736, 2.978769, 18.687703], [6.793905, 2.042506, 17.004624], [10.04156, 2.041938, 20.371172], [8.41893, 2.976748, 18.689481], [10.042803, 2.0429, 17.003568], [6.795091, 7.660213, 20.372688], [0.310273, 0.170397, 18.688262], [6.796897, 7.65569, 17.008534], [10.03924, 7.660317, 20.375406], [3.550476, 0.170811, 18.692478], [10.036022, 7.659191, 17.018852], [13.284567, 7.660356, 20.371766], [6.79623, 0.17148, 18.692183], [13.281212, 7.663481, 17.006455]]}}, "notes_on_the_results": {"warnings": ["One barrier is too near zero for this method to settle the type of alignment."]}, "run_times": ["r²SCAN+rVV10 relaxation of a free sheet in VASP, on 9×9 k-points (6 atoms): 407 s on 16 vCPUs (AMD EPYC).", "r²SCAN and HSE06 bands of a free sheet in VASP, on 18×18 k-points, 2 runs (3 to 6 atoms): 258 to 1,938 s each on 16 vCPUs (AMD EPYC, Intel Xeon).", "r²SCAN bands of a free sheet with spin–orbit coupling in VASP, on 36×36 k-points, 2 runs (3 to 6 atoms): 449 to 774 s each on 16 vCPUs (AMD EPYC, Intel Xeon).", "r²SCAN+rVV10 relaxation of a free sheet in VASP, on 10×10 k-points (3 atoms): 293 s on 16 vCPUs (Intel Xeon).", "r²SCAN+rVV10 search for the stack's spacing in VASP, on 3×3 k-points (69 atoms): 2,579 s on 16 vCPUs (AMD EPYC).", "r²SCAN+rVV10 relaxation of the stack in VASP, on 3×3 k-points (69 atoms): 2,577 s on 16 vCPUs (AMD EPYC).", "r²SCAN+rVV10 energy and dipole of the stack in VASP, on 3×3 k-points (69 atoms): 1,714 s on 16 vCPUs (AMD EPYC).", "r²SCAN+rVV10 energy and dipole of the stack's lower sheet in VASP, on 3×3 k-points (42 atoms): 831 s on 16 vCPUs (AMD EPYC).", "r²SCAN+rVV10 energy and dipole of the stack's upper sheet in VASP, on 3×3 k-points (27 atoms): 476 s on 16 vCPUs (AMD EPYC)."]}